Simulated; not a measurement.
{"formula": "Fe5Ga", "space_group": "Cmmm", "property": "vacancy", "of": {"defect": "Fe vacancy", "site": ["Fe", "2a", 0, 0, 0], "charge": 0}, "method": {"name": "r²SCAN supercell, relaxed in a fixed cell", "program": "dft", "known_error": "In 25 pure metals the vacancy's energy was 0.3 eV from the measured one on average and up to 1.1 eV off; no alloy or metallic compound was checked, and of magnetic compounds only two oxides, whose O vacancies were 0.3 and 0.9 eV too high."}, "notes": ["It is in a ferromagnetic supercell of 72 atoms that repeats every 10.4 Å.", "In the compound the chemical potential of Fe is at most its element's, and wherever it is lower, the vacancy costs less by as much.", "An element's sites are numbered in the order in which the structure lists them.", "The remaining notes are on the crystal's structure and ground state.", "r²SCAN puts the magnetic metals Cr, Fe and Co too low in energy beside many of their compounds, so one that has been made can seem unstable, most of all where that element is among its competing phases.", "r²SCAN can give a metal moments that are too large, or that the real one lacks, and can choose the wrong order."], "values": {"formation_energy_with_its_atom_put_in_its_element_eV": 0.96, "the_same_with_no_atom_moved_eV": 1.23, "element_as": "ferromagnetic bcc Fe (space group Im-3m)", "change_of_net_moment_muB": -2.9}, "structure": {"cell": {"a": 3.978, "b": 11.902, "c": 3.063}, "sites": [["Fe", "2a", 0, 0, 0], ["Fe", "4i", 0, 0.329, 0], ["Fe", "4j", 0, 0.1637, 0.5], ["Ga", "2c", 0.5, 0, 0.5]], "relaxed_in": "r²SCAN", "starting_structure": "a calculated one from the Alexandria database"}, "ground_state": {"method": "r²SCAN", "program": "dft", "energy_above_hull_meV_per_atom": 23, "magnetic_order": "ferromagnetic"}, "notes_on_the_results": {"notes": ["Of the sites that DFT relaxed, the cheapest is Fe1.", "Relaxing moves the nearest atoms: 8 Fe by 0.01 Å outwards on average; 4 Ga by 0.16 Å inwards.", "A learned potential (PET-OMat) gave DFT its first guesses, and found no other low minimum by pushing the atoms around this vacancy. Also relaxed: Fe2, 0.92 eV higher (its largest move is Ga's 0.19 Å). That comparison is only on the relaxation's coarser k-points. A further site was relaxed only with that potential, which puts Fe3 higher, though it can misrank them.", "The remaining notes are on the crystal's structure and ground state.", "The crystal lies 23 meV per atom above another structure of this formula, one built by analogy with a form of Fe₄GaAl, in space group C2/m."]}, "run_times": {"this_property": ["The learned potential PET-OMat, relaxations of a supercell with a vacancy (71 atoms, 3 defect positions): 25 s on 16 vCPUs (AMD EPYC).", "r²SCAN relaxation in a fixed cell (71 atoms, 3×3×3 k-mesh, spin-polarised, 4 steps): 6 s on one H100 GPU.", "r²SCAN relaxation in a fixed cell, 2 runs (3×3×3 k-mesh, spin-polarised, 4 steps): 88 s (71 atoms) and 2.5 min (72 atoms) on 16 vCPUs.", "r²SCAN single point, 4 runs (spin-polarised): from 6 s (6 atoms, 324 k-points) to 6.1 min (71 atoms, 3×3×3 k-mesh) on 4 vCPUs, summing to 10 min.", "r²SCAN single point (71 atoms, 192 k-points, spin-polarised): 2.2 min on 16 vCPUs (AMD EPYC 9R45).", "Together these used 2.4 vCPU-hours and 6 s of an H100.", "Its runs, timed or not, include those on the perfect crystal, but not any shared ones behind its element's energy."]}}